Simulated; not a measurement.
{"formula": "ScTiFe4", "space_group": "F-43m", "property": "electric field gradients and quadrupole couplings", "method": {"name": "r²SCAN", "program": "dft", "known_error": "In our tests on 74 crystals, none a known magnet or with a U, 83 quadrupole couplings lay typically 10% from the measured ones, but small ones can be far off, and in four salts with nearly degenerate d orbitals Fe's Mössbauer splittings were mostly 1.6 to 3 times too large."}, "notes": ["The gradients are for atoms at rest. Vzz is the tensor's principal value of largest size.", "The gradients are those of the magnetic state, whose order, uneven filling of the orbitals or slight distortion can give a site a gradient or an asymmetry that the structure's symmetry forbids. Where it makes a site's atoms differ, the largest is given.", "The remaining notes are on the crystal's structure and ground state.", "r²SCAN can give a metal moments that are too large, or that the real one lacks, and can choose the wrong order."], "structure": {"cell": {"a": 6.947}, "sites": [["Sc", "4a", 0, 0, 0], ["Ti", "4c", 0.25, 0.25, 0.25], ["Fe", "16e", 0.6251, 0.6251, 0.6251]], "relaxed_in": "r²SCAN", "starting_structure": "a calculated one from the Alexandria database"}, "values": {"sites": {"Sc": {"Vzz_1e21_V_per_m2": 0.0}, "Ti": {"Vzz_1e21_V_per_m2": 0.0}, "Fe": {"Vzz_1e21_V_per_m2": -7.29, "asymmetry": 0.0, "Vzz_axis": "along ⟨111⟩"}}}, "ground_state": {"method": "r²SCAN", "program": "dft", "energy_above_hull_meV_per_atom": 0, "magnetic_order": "ferrimagnetic"}, "notes_on_the_results": {"notes": ["Among the atoms of Fe, Vzz lies along 4 different directions.", "By Löwdin's projections, Fe's d orbitals hold 6.79 electrons, and dxy + dx²−y² − (dxz + dyz)/2 − dz² is −0.11, with z along the axis of Vzz. These counts move charge from anions to cations, so they compare only between sites with like neighbours, and to about 0.03 electron. A positive imbalance makes Vzz more positive, but uneven p orbitals, which aren't counted, often outweigh it."]}, "run_times": {"this_property": ["r²SCAN single point with electric field gradients (6 atoms, 17×17×17 k-mesh, spin-polarised): 37 s on 16 vCPUs (AMD EPYC).", "r²SCAN single point with electric field gradients (6 atoms, 13×13×13 k-mesh, spin-polarised): 62 s on 4 vCPUs (Intel Xeon).", "r²SCAN single point (6 atoms, 1,024 k-points, spin-polarised): 34 s on 4 vCPUs (AMD EPYC).", "Together these used 16 vCPU-minutes."]}}